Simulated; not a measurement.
{"formula": "Tb2Co2I", "space_group": "P6_3/mmc", "property": "surface energy and work function", "of": {"face": "(0 0 0 1)", "terminations": ["I, with Tb at 2.46 Å beneath it as cut", "Tb, with Co at 1.71 Å beneath it as cut"]}, "method": {"name": "r²SCAN on a slab", "program": "our DFT code", "known_error": "In our r²SCAN tests on four faces of Fe and Ni, work functions were 0.25 to 1.0 eV too low, and Fe's mean surface energy matched measurement; other magnets' are untested."}, "notes": ["The slab was started in the crystal's magnetic order, and no other was tried at the face.", "The surface stress is rough: in our test on one face of a metal, it went from 0.8 to 1.9 N/m with the mesh and the thickness.", "The moments are sizes, for each element's outermost atoms, however deep those lie. Each is within a sphere whose radius is about 0.4 of its atom's shortest bond, so a change in that bond at the face changes the value by that alone.", "The cut breaks 21.8 Tb–I (3.37 Å) bonds per nm², for the two new faces together.", "The slab's two sides differ, so its energy and stress are their means, and any pair of numbers is in the order of the terminations.", "The slab is bare and stoichiometric. A learned potential (PET-OMat) chose its cut and starting positions, from which r²SCAN relaxed it, with its middle held. A reconstruction may have been missed, and no other thickness was tried.", "The values leave out spin–orbit coupling.", "The remaining notes are on the crystal's structure and ground state.", "Tb is calculated as trivalent, with its 4f electrons held in the core, so their moment and levels are left out. Its PAW file is pslibrary's, regenerated with an added f projector that was set by agreement with VASP.", "The ground state's values with spin–orbit coupling are our DFT code's without it, plus the changes that VASP finds in r²SCAN, since our DFT code can't add it with our PAW files that hold 4f electrons in the core.", "r²SCAN can give a metal moments that are too large, or that the real one lacks, and can choose the wrong order."], "caution": "The crystal's structure or ground state is in some doubt; see the notes after the results.", "values": {"mean_surface_energy_J_per_m2": 0.47, "work_function_eV": [4.42, 3.23], "mean_tensile_surface_stress_averaged_over_directions_N_per_m": 0.3, "outer_atoms_move_out_from_slab_middle_A": [{"I": -0.18}, {"Tb": -0.06}], "moment_within_spheres_of_topmost_atoms_μB": [{"Co": 1.66}, {"Co": 1.61}], "their_moment_within_spheres_in_the_crystal_μB": [{"Co": 1.66}, {"Co": 1.66}]}, "structure": {"cell": {"a": 3.988, "c": 16.987}, "sites": [["Tb", "4e", 0, 0, 0.105], ["Co", "4f", "1/3", "2/3", 0.5041], ["I", "2c", "1/3", "2/3", 0.25]], "relaxed_in": "r²SCAN", "starting_structure": "a calculated one from the Materials Project", "slab": {"atoms": 10, "thickness_A": 17.0, "surface_cell": {"a": 3.99, "b": 3.99, "gamma": 120.0}}}, "ground_state": {"method": "r²SCAN", "program": "our DFT code", "energy_above_hull_meV_per_atom": 0, "magnetic_order_without_4f_moments": "ferromagnetic", "kind_of_order_is_decided_in_this_method": false}, "notes_on_the_results": {"notes": ["Another cut of this face gives 0.35 J/m².", "The remaining notes are on the crystal's structure and ground state.", "The magnetic order is undecided, since the lowest states are too close to rank with confidence."]}, "run_times": {"this_property": ["The learned potential PET-OMat, first guess at the structure, which DFT may not use (10 atoms): 8 s on 4 vCPUs (Intel Xeon).", "The learned potential PET-OMat, screening and relaxations of candidate slabs (at most 96 atoms, 13 faces): 2.1 min on 16 vCPUs (AMD EPYC).", "Our DFT code, r²SCAN relaxation in a fixed cell, 2 runs (spin-polarised, cell with vacuum, 5 steps): 33 s (10 atoms, 100 k-points) and 1.8 min (20 atoms, 60 k-points) on 16 vCPUs (AMD EPYC).", "Our DFT code, r²SCAN single point, 4 runs (spin-polarised): from 21 s (10 atoms, 784 k-points) to 3.5 min (20 atoms, 112 k-points, cell with vacuum) on 16 vCPUs (AMD EPYC), summing to 6.4 min.", "Together these used 2.9 vCPU-hours.", "These runs were for 2 cuts of its faces together."]}}